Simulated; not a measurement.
{"property": "hyperfine couplings of a paramagnetic defect, as ESR and ENDOR would see them", "host": "rutile SnO₂", "formula": "SnO2", "defect": "Mn on a site of Sn", "symbol": "Mn_Sn", "charge": 0, "spin_S": "3/2", "method": "Every coupling is calculated by DFT, and not measured, in the plane-wave PAW program VASP 6.6.1 (a patched build), with the tensors as in Szász, Hornos, Marsman and Gali (Phys. Rev. B 88, 075202). Each is under its method's name: the screened hybrid HSE06; DD-PBE0, an unscreened hybrid with a share of 1/ε∞ = 0.243 of exact exchange (with ε∞ from r²SCAN in our DFT code); the meta-GGA r²SCAN; or the GGA PBEsol. With less exact exchange a trapped carrier tends to spread further. The cell has 120 sites, on r²SCAN's lattice from our DFT code, with the Γ point alone, a cutoff of 400 eV and the PAW files Mn_pv, O and Sn_d_GW. The starting structure and the spin came from an earlier search over sites, shapes and spins, in r²SCAN and HSE06 in our DFT code. HSE06 relaxed it at that spin, aiming at forces under 0.05 eV/Å. Each method was then made self-consistent at that one structure and spin, from HSE06's orbitals. The contact term includes VASP's perturbative term for the core's polarisation at Mn and O, which VASP finds with a GGA's potential in every method. It leaves out the frozen core's polarisation at Sn. No zero-field splitting is given, since this method can't give one for spins on heavier atoms or on separate anions. The calculation is scalar-relativistic, with no spin–orbit coupling, and so has no g shift and no orbital term. It has no vibrations either. Nuclear spins, moments and abundances are from EasySpin's table, after Stone (IAEA INDC(NDS)-0658 and 0650).", "lab_check": "For transition-metal guests' own nuclei, the method missed its check against 28 measured couplings: HSE06's median error in a coupling's size was 39%, with 8 within 30%. DD-PBE0's was 39%, r²SCAN's 51% and PBEsol's 48%. Even the 16 d³ and d⁵ ions of V to Fe, which have little orbital moment, were all too small in size in HSE06, by 30 to 57%. The 5 d⁷ and d⁸ ions of Co, Ni and Cu, whose orbital term is left out, were all too large, by 15 to 216%. For nuclei other than transition-metal guests' own, the method passed its check against 73 measured couplings of 45 centres: HSE06's median error in a coupling's size was 7%, with 65 within 30%. DD-PBE0's was 7%, r²SCAN's 10% and PBEsol's 19%. HSE06's median error in 16 measured quadrupole couplings' sizes was 8%, and 58 of 71 centres had the point group of their source's model. Signs weren't checked, and many of the measured values were read from abstracts or from others' tables. Another 8 measured centres have no finished calculation.", "known_error": "In tests in HSE06 on a few centres, the largest coupling of the atom with the most spin changed by up to 7% in a cell twice as large (5 centres, in SiC, AlN, Si₃N₄ and HfO₂), by up to 3% with a higher cutoff and finer grids (9 centres), and by under 1% when relaxed further (10). In the first two of those tests, weaker couplings changed by up to 11% and 6%. All of those were at the Γ point. For five more centres in smaller cells of InGaZnO₄, In₂O₃ and ZnO, three of them at a mean-value point, the higher cutoff and finer grids changed none by over 4%. In narrower gaps the spin reaches further, and the errors are larger: for Se⁺ in Si, in PBEsol, 512 sites on a mesh changed the nearest Si's coupling by about 20%, and a weaker one by over a factor of two. Each PAW file was tested on a few small radicals or free ions, against all-electron X2C in PySCF in the same functional, with the coupling's operator by our own code. Each isotope below has VASP's error in a for the worst test with s-like spin, and for the worst with pure p or d spin, whose a comes from polarisation alone, where there was such a test. Those errors are percentages of the all-electron HSE06 value, and a positive one lies on the side away from zero. With p or d spin, much of r²SCAN's and PBEsol's difference from HSE06 in a is this error in the core's treatment, so b and the atoms' spins compare the functionals more fairly. The field gradients weren't tested in that way. Quadrupole couplings of B, Zn, Ga, Ge and In may be somewhat off. Searching 47 defects again, with three times the random moves, found a state that was over 0.1 eV lower at 5 of their 154 stable charges (3%), all in oxides.", "definitions": "Couplings are for H = S·A·I, with the state's whole spin S, and include the sign of the isotope's magnetic moment. The isotropic part a is the contact term. The axial part b is half of the dipolar principal value of largest size, so an axial tensor has a + 2b along its axis and a − b across it. At g = 2, 28.0 MHz splits a line by 1 mT. Vzz is the electric field gradient's principal value of largest size, and η is |Vxx − Vyy|/|Vzz|. In the methods other than HSE06, b and Vzz are from the principal values whose axes lie nearest to HSE06's. An atom's spin is the net spin, in electrons, of all the space that is nearer to it than to any other atom, so a vacancy's is shared among its neighbours. The parts by angular momentum are those within its PAW sphere, which misses much of a diffuse orbital and can take in some of a neighbour's. Places are in Å from the defect's middle. They and the axes are in the Cartesian frame of the primitive cell below. A small v is a vacancy.", "notes": ["Spin lies in the d shell of Mn. Except in high-spin d⁵ and octahedral d³, the missing orbital term can change its couplings by up to a factor of three, or even their sign."], "structure_in_HSE06": {"in_words": "One Mn lies on a 6-fold site of Sn, with 6 O at 1.94 to 1.96 Å.", "atoms_as_element_x_y_z_spin": ["Mn 0.00 0.00 0.00 3.06", "O -0.88 0.88 -1.49 -0.01", "O 0.88 -0.88 -1.49 -0.01", "O -0.88 0.88 1.49 -0.01", "O 0.88 -0.88 1.49 -0.01", "O 1.38 1.38 0.00 -0.02", "O -1.38 -1.38 0.00 -0.02"]}, "spin_on_all_atoms_by_element": {"HSE06": {"Mn": 3.06, "O": -0.09, "Sn": 0.03}, "DD-PBE0": {"Mn": 3.05, "O": -0.08, "Sn": 0.03}, "r²SCAN": {"Mn": 2.91, "O": 0.06, "Sn": 0.03}, "PBEsol": {"Mn": 2.77, "O": 0.2, "Sn": 0.03}}, "isotopes": {"⁵⁵Mn": {"I": "5/2", "γ/2π_MHz/T": 10.529, "Q_barn": 0.33, "natural_abundance_percent": 100.0, "tests_on_radicals": {"with pure d spin": {"all_electron_a_in_HSE06_MHz": -291, "VASP's_error_percent": {"HSE06": -9, "r²SCAN": 13, "PBEsol": 0}}}}, "¹¹⁹Sn": {"I": "1/2", "γ/2π_MHz/T": -15.966, "natural_abundance_percent": 8.59, "tests_on_radicals": {"with s-like spin": {"all_electron_a_in_HSE06_MHz": -4108, "VASP's_error_percent": {"HSE06": -2, "r²SCAN": -3, "PBEsol": 4}}, "with pure p spin": {"all_electron_a_in_HSE06_MHz": -1134, "VASP's_error_percent": {"HSE06": -9, "r²SCAN": -22, "PBEsol": 8}}, "VASP's_error_in_b_in_HSE06_percent": 0}}, "¹⁷O": {"I": "5/2", "γ/2π_MHz/T": -5.774, "Q_barn": -0.0256, "natural_abundance_percent": 0.038, "tests_on_radicals": {"with s-like spin": {"all_electron_a_in_HSE06_MHz": -275, "VASP's_error_percent": {"HSE06": 3, "r²SCAN": 15, "PBEsol": 6}}, "with pure p spin": {"all_electron_a_in_HSE06_MHz": -58.8, "VASP's_error_percent": {"HSE06": 5, "r²SCAN": 69, "PBEsol": 19}}, "VASP's_error_in_b_in_HSE06_percent": 2}}}, "about_the_shells": "No symmetry was imposed on the runs. The approximate point group has those of the crystal's operations that keep the nearby atoms within 0.07 Å (0.2 Å in a flexible network, if its bonds match), and the main spins and their couplings within 15%, in HSE06 or on a mesh if one was run. Spins and tensors are averaged over it, since the supercell and its k-point often have less symmetry than the defect. Where they split like nuclei by more than that, the group found is too low. A shell is the nuclei of one element that lie about as far from the defect's middle and whose principal values match within about 5% of the largest, by symmetry or by chance. Its values are their mean, and its place, neighbours and axis are those of one of them. Only the defect's own atoms, those with the most spin and the most strongly coupled are given, and none that lies nearly as close to the defect's image in the next cell. The values are for one frozen structure, whose spin can be gathered on fewer atoms than ESR finds. A real centre that hops or tunnels between like distortions shows their average, and one on another of the host's sites may differ.", "approximate_point_group": "D2h", "shells": [{"nucleus": "⁵⁵Mn", "count": 1, "role": "the defect's own and the one with the most spin in HSE06", "place_Å": "0.00 0.00 0.00", "neighbours": "6 O at 1.94 to 1.96 Å", "spin_on_each_atom": {"HSE06": 3.064, "DD-PBE0": 3.052, "r²SCAN": 2.913, "PBEsol": 2.771}, "spin_in_its_sphere_in_HSE06": {"s": 0.018, "p": 0.03, "d": 3.017}, "isotropic_a_MHz": {"HSE06": -127, "DD-PBE0": -129, "r²SCAN": -112, "PBEsol": -119}, "core's_part_of_a_in_HSE06_MHz": -266, "axial_b_MHz": {"HSE06": 5.03, "DD-PBE0": 5.04, "r²SCAN": 4.42, "PBEsol": 5.41}, "principal_values_in_HSE06_MHz": [-136, -129, -117], "axis_of_b_in_HSE06": "0.71 -0.71 0.00", "quadrupole_coupling_eQVzz/h_MHz": {"HSE06": -7.71, "DD-PBE0": -7.6, "r²SCAN": -7.61, "PBEsol": -3.45}, "η_in_HSE06": 0.83}, {"nucleus": "¹¹⁹Sn", "count": 2, "place_Å": "0.00 0.00 3.15", "from_the_nearest_atom_with_the_most_spin_Å": 3.15, "neighbours": "6 O at 2.05 to 2.08 Å", "spin_on_each_atom": {"HSE06": 0.006, "DD-PBE0": 0.006, "r²SCAN": 0.007, "PBEsol": 0.009}, "spin_in_its_sphere_in_HSE06": {"s": 0.006, "p": 0.004}, "isotropic_a_MHz": {"HSE06": -97.6, "DD-PBE0": -97.7, "r²SCAN": -114, "PBEsol": -135}, "axial_b_MHz": {"HSE06": -3.18, "DD-PBE0": -3.19, "r²SCAN": -3.19, "PBEsol": -3.58}, "principal_values_in_HSE06_MHz": [-104, -94.9, -94.0], "axis_of_b_in_HSE06": "0.00 0.00 1.00"}, {"nucleus": "¹¹⁹Sn", "count": 4, "place_Å": "2.35 -2.36 1.59", "from_the_nearest_atom_with_the_most_spin_Å": 3.69, "neighbours": "6 O at 2.06 to 2.09 Å", "spin_on_each_atom": {"HSE06": 0.001, "DD-PBE0": 0.001, "r²SCAN": 0.002, "PBEsol": 0.002}, "spin_in_its_sphere_in_HSE06": {"s": 0.002, "p": 0.001, "d": -0.001}, "isotropic_a_MHz": {"HSE06": -23.2, "DD-PBE0": -22.9, "r²SCAN": -22.2, "PBEsol": -20.3}, "axial_b_MHz": {"HSE06": -0.78, "DD-PBE0": -0.79, "r²SCAN": -0.85, "PBEsol": -0.92}, "principal_values_in_HSE06_MHz": [-24.8, -22.6, -22.4], "axis_of_b_in_HSE06": "0.64 -0.64 0.43"}, {"nucleus": "¹¹⁹Sn", "count": 4, "place_Å": "2.35 2.34 -1.59", "from_the_nearest_atom_with_the_most_spin_Å": 3.67, "neighbours": "6 O at 2.05 to 2.09 Å", "spin_on_each_atom": {"HSE06": 0.001, "DD-PBE0": 0.001, "r²SCAN": 0.001, "PBEsol": 0.002}, "spin_in_its_sphere_in_HSE06": {"s": 0.001, "p": 0.001}, "isotropic_a_MHz": {"HSE06": -15.4, "DD-PBE0": -14.9, "r²SCAN": -12.6, "PBEsol": -11.6}, "axial_b_MHz": {"HSE06": -0.88, "DD-PBE0": -0.88, "r²SCAN": -0.91, "PBEsol": -0.94}, "principal_values_in_HSE06_MHz": [-17.1, -14.5, -14.5], "axis_of_b_in_HSE06": "0.64 0.64 -0.42"}, {"nucleus": "¹⁷O", "count": 2, "place_Å": "1.38 1.38 0.00", "from_the_nearest_atom_with_the_most_spin_Å": 1.96, "neighbours": "1 Mn at 1.96 Å and 2 Sn at 2.09 Å", "spin_on_each_atom": {"HSE06": -0.016, "DD-PBE0": -0.014, "r²SCAN": 0.004, "PBEsol": 0.02}, "spin_in_its_sphere_in_HSE06": {"s": -0.001, "p": -0.025}, "isotropic_a_MHz": {"HSE06": 2.09, "DD-PBE0": 2.1, "r²SCAN": 0.22, "PBEsol": 0.97}, "core's_part_of_a_in_HSE06_MHz": -1.16, "axial_b_MHz": {"HSE06": 3.06, "DD-PBE0": 3.01, "r²SCAN": 2.48, "PBEsol": 2.35}, "principal_values_in_HSE06_MHz": [8.21, -2.77, 0.82], "axis_of_b_in_HSE06": "0.71 0.71 0.00", "quadrupole_coupling_eQVzz/h_MHz": {"HSE06": 7.41, "DD-PBE0": 7.39, "r²SCAN": 7.04, "PBEsol": 6.95}, "η_in_HSE06": 0.41}, {"nucleus": "¹⁷O", "count": 4, "place_Å": "0.88 -0.88 1.49", "from_the_nearest_atom_with_the_most_spin_Å": 1.94, "neighbours": "1 Mn at 1.94 Å and 2 Sn at 2.08 to 2.09 Å", "spin_on_each_atom": {"HSE06": -0.013, "DD-PBE0": -0.011, "r²SCAN": 0.011, "PBEsol": 0.031}, "spin_in_its_sphere_in_HSE06": {"s": -0.001, "p": -0.023}, "isotropic_a_MHz": {"HSE06": 1.08, "DD-PBE0": 1.09, "r²SCAN": -0.76, "PBEsol": 0.19}, "core's_part_of_a_in_HSE06_MHz": -1.1, "axial_b_MHz": {"HSE06": 3.51, "DD-PBE0": 3.46, "r²SCAN": 2.85, "PBEsol": 2.84}, "principal_values_in_HSE06_MHz": [8.11, -4.66, -0.21], "axis_of_b_in_HSE06": "0.36 -0.36 0.86", "quadrupole_coupling_eQVzz/h_MHz": {"HSE06": 7.17, "DD-PBE0": 7.14, "r²SCAN": 6.78, "PBEsol": 6.63}, "η_in_HSE06": 0.36}, {"nucleus": "¹⁷O", "count": 4, "place_Å": "1.45 1.44 3.20", "from_the_nearest_atom_with_the_most_spin_Å": 3.8, "neighbours": "3 Sn at 2.05 to 2.07 Å", "spin_on_each_atom": {"HSE06": 0.004, "DD-PBE0": 0.004, "r²SCAN": 0.005, "PBEsol": 0.007}, "spin_in_its_sphere_in_HSE06": {"p": 0.003}, "isotropic_a_MHz": {"HSE06": -1.24, "DD-PBE0": -1.25, "r²SCAN": -1.49, "PBEsol": -1.84}, "core's_part_of_a_in_HSE06_MHz": 0.13, "axial_b_MHz": {"HSE06": -0.29, "DD-PBE0": -0.29, "r²SCAN": -0.31, "PBEsol": -0.35}, "principal_values_in_HSE06_MHz": [-1.83, -1.03, -0.86], "axis_of_b_in_HSE06": "0.48 0.48 0.74", "quadrupole_coupling_eQVzz/h_MHz": {"HSE06": 6.57, "DD-PBE0": 6.56, "r²SCAN": 6.31, "PBEsol": 6.47}, "η_in_HSE06": 0.14}, {"nucleus": "¹⁷O", "count": 2, "place_Å": "3.27 3.26 0.00", "from_the_nearest_atom_with_the_most_spin_Å": 4.62, "neighbours": "3 Sn at 2.06 to 2.08 Å", "spin_on_each_atom": {"HSE06": -0.005, "DD-PBE0": -0.005, "r²SCAN": -0.004, "PBEsol": -0.003}, "spin_in_its_sphere_in_HSE06": {"p": -0.005}, "isotropic_a_MHz": {"HSE06": 0.27, "DD-PBE0": 0.28, "r²SCAN": 0.33, "PBEsol": 0.28}, "core's_part_of_a_in_HSE06_MHz": -0.25, "axial_b_MHz": {"HSE06": 0.27, "DD-PBE0": 0.26, "r²SCAN": 0.23, "PBEsol": 0.23}, "principal_values_in_HSE06_MHz": [0.81, 0.05, -0.05], "axis_of_b_in_HSE06": "0.71 0.71 0.00", "quadrupole_coupling_eQVzz/h_MHz": {"HSE06": 6.84, "DD-PBE0": 6.82, "r²SCAN": 6.58, "PBEsol": 6.71}, "η_in_HSE06": 0.22}], "agreement_between_methods": {"about": "Each is against HSE06. The overlap is 1 − Σ|s − s′|/Σ(|s| + |s′|) over all atoms, and is 1 where their spins are the same. The counts and the mean are over the shells above that have a principal value of 5 MHz or more in HSE06, and the mean is of the changes' sizes, in the principal value whose axis lies nearest to that of HSE06's largest. DD-PBE0 has nearly HSE06's share of exact exchange in this host, so their agreement is little test.", "DD-PBE0": {"overlap_of_the_atoms'_spins": 1.0, "shells_with_the_same_sign_of_a": "6 of 6", "same_strongest_shell": true, "mean_change_in_the_largest_principal_value_percent": 1}, "r²SCAN": {"overlap_of_the_atoms'_spins": 0.95, "shells_with_the_same_sign_of_a": "5 of 6", "same_strongest_shell": false, "mean_change_in_the_largest_principal_value_percent": 21}, "PBEsol": {"overlap_of_the_atoms'_spins": 0.91, "shells_with_the_same_sign_of_a": "6 of 6", "same_strongest_shell": false, "mean_change_in_the_largest_principal_value_percent": 22}}, "host_crystal": {"space_group": "P4_2/mnm", "primitive_cell_Å": ["0.0000 0.0000 3.2007", "4.7596 0.0000 0.0000", "0.0000 4.7596 0.0000"], "supercell_matrix": [[-2, 2, -1], [2, -1, -2], [-2, -2, 1]], "nearest_image_Å": 12.4}, "run_times": ["a rough start in PBEsol or PBEsol+U, an HSE06 relaxation, and the couplings in HSE06 and then in the three other methods, in VASP (120 atoms): 8,451 s on 16 vCPUs (AMD EPYC)."]}